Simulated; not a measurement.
{"formula": "Na3Ca3AlP4", "space_group": "P6_3mc", "property": "dielectric response", "method": {"name": "r²SCAN perturbation theory, at 0 K", "program": "dft", "known_error": "In our tests against measurements, in r²SCAN, electronic permittivities of main-group and closed-shell compounds were typically 4% too high (65 crystals), and static ones under 20 were 4% off (85, mostly measured at room temperature)."}, "notes": ["The indices and the reflectance, at normal incidence, hold well below the gap and above the vibrations, and the polarisability is by Clausius and Mossotti's relation. A single permittivity is a mean over directions, and the single index and the reflectance follow from the mean electronic permittivity. The principal indices are listed lowest first, and the birefringence is their spread.", "Tensors have x along a and y in the plane of a and b, and a Born tensor is that of the atom at its site's listed position, with a row for each direction of the field. An element's sites are numbered in the structure's order.", "The listed frequencies are harmonic, at Γ and transverse, with each degenerate set given once. Stability away from Γ wasn't calculated.", "The static permittivity is for a cell that keeps its shape, so it leaves out any part from a piezoelectric strain.", "The remaining notes are on the crystal's structure and ground state.", "The gap in r²SCAN is typically 20 to 30% too narrow, by our tests."], "caution": "Some of these results are doubtful; see the notes after them.", "structure": {"cell": {"a": 9.158, "c": 7.025}, "sites": [["Na", "6c", 0.1357, 0.8643, 0], ["Ca", "6c", 0.474, 0.526, 0.3301], ["Al", "2b", "1/3", "2/3", 0.7096], ["P", "2b", "1/3", "2/3", 0.0546], ["P", "6c", 0.1919, 0.8081, 0.603]], "relaxed_in": "r²SCAN", "starting_structure": "a measured one from the Crystallography Open Database"}, "values": {"static_permittivity": 13.7, "electronic_permittivity": 6.35, "ionic_permittivity": 7.34, "refractive_index": 2.52, "principal_refractive_indices": [2.488, 2.488, 2.581], "birefringence": 0.093, "reflectance_below_the_gap": 0.186, "electronic_polarisability_Å3_per_formula_unit": 39.0, "static_permittivity_tensor": [[13.2, 0, 0], [0, 13.2, 0], [0, 0, 14.7]], "electronic_permittivity_tensor": [[6.19, 0, 0], [0, 6.19, 0], [0, 0, 6.66]], "born_charges_e": [{"site": "Na", "mean": 1.08, "tensor": [[1.04, 0.17, -0.06], [0.17, 1.24, 0.03], [-0.12, 0.07, 0.96]]}, {"site": "Ca", "mean": 2.11, "tensor": [[2.38, -0.72, -0.52], [-0.72, 1.55, 0.3], [-0.18, 0.11, 2.4]]}, {"site": "Al", "mean": 1.69, "tensor": [[1.53, 0, 0], [0, 1.53, 0], [0, 0, 2.02]]}, {"site": "P1", "mean": -3.01, "tensor": [[-2.55, 0, 0], [0, -2.55, 0], [0, 0, -3.94]]}, {"site": "P2", "mean": -2.75, "tensor": [[-2.68, -0.13, -0.25], [-0.13, -2.84, 0.14], [-0.14, 0.08, -2.71]]}], "infrared_active_frequencies_cm-1": [93, 120, 127, 159, 168, 168, 175, 195, 200, 203, 214, 233, 237, 269, 324, 366, 421], "permittivity_that_each_adds": [0.26, 0.09, 0.23, 0.06, 0.55, 1.93, 0.06, 0.69, 0.0, 1.29, 0.54, 0.57, 0.23, 0.31, 0.12, 0.18, 0.21], "other_optical_frequencies_cm-1": [91, 98, 116, 118, 120, 131, 135, 147, 151, 152, 154, 161, 171, 185, 215, 225, 244, 247, 252, 255, 267, 272, 330, 367, 402], "highest_polar_longitudinal_frequency_cm-1": 435}, "ground_state": {"method": "r²SCAN", "program": "dft", "energy_above_hull_meV_per_atom": 0, "magnetic_order": "none"}, "notes_on_the_results": {"notes": ["The k-mesh may be coarse for the vibrations. It wasn't refined further, since a small error in their forces would change the static permittivity by under 4%.", "Of the 7.34 that the ions add to the mean permittivity, 1.93 comes from the vibration at 168 cm⁻¹ (kinetic energy 72% P and 26% Ca), 1.29 from that at 203 cm⁻¹ (46% Ca, 27% P and 23% Na) and 0.69 from that at 195 cm⁻¹ (41% Ca, 37% P and 15% Na). The lowest vibration that adds 0.1 or more is at 93 cm⁻¹ (83% Na and 12% Ca), and adds 0.26. The polar vibrations' mean frequency, weighted by what each adds and taken over inverse squares, is 179 cm⁻¹.", "The lowest optical vibration's kinetic energy is 50% Ca, 27% Na and 22% P, and the highest one's 61% Al and 34% P."]}, "run_times": {"this_property": ["r²SCAN DFPT Γ-point phonons, permittivity and Born charges with their ground state (22 atoms, 36 k-points, further k-points of its own for the field's response): 7 s on one H100 GPU."]}}